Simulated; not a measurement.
{"title": "On α-cristobalite SiO₂(101) with 4.9 F per nm², HCOOH hands one HCOO to one Si atom, and leaves with one of the surface's halogen atoms", "sort": "barrier of a ligand exchange", "process": "A model of a step in thermal atomic layer etching. Materials and reagents are varied systematically, so this pair needn't be a known or workable etch.", "equation": "F* + HCOOH → HCOO* + HF", "notation": "A star marks what is bound to the surface. Each gas is the one written molecule, though some would condense or form dimers, as those of Al and Ga do strongly.", "surface": "α-cristobalite SiO₂(101) with 4.9 F per nm². The reacting atom is one of the top Si atoms, chosen for its bonds to F. It starts with 3 O and 1 F as neighbours, of which 1 F is terminal. Only paths that hand the ligand to that atom were searched.", "series": [{"series": "On fluorides and fluorinated surfaces, HCOOH hands one HCOO to a metal atom, and leaves with one of the surface's halogen atoms", "what_changes": "the surface", "here": "α-cristobalite SiO₂(101) with 4.9 F per nm²"}, {"series": "On α-cristobalite SiO₂(101) with 4.9 F per nm², HL hands one L to one Si atom, and leaves with one of the surface's halogen atoms", "what_changes": "the ligand L", "here": "HCOO"}], "method": {"slab": "The slab was cut from the bulk crystal, with two sheets of tetrahedra. Its lowest layers are held at the bulk's places, and their cut bonds are capped with H. Its top was annealed with the learned potential PET-MAD-S 1.6, and r²SCAN+rVV10 then chose among several forms. For this record DFT relaxed all but the 40 held atoms of the slab's 104 (Si₃₂H₈O₅₆F₈), in a periodic cell of 12.86 by 12.86 Å at 99° (1.63 nm²) that is 22.5 Å high.", "dft": "Plane-wave PAW DFT, with a cutoff of 570 eV (around which the plane waves fade out), the Γ point alone, Gaussian smearing of 0.02 eV and a dipole correction. Each gas is one molecule in a box, at the same cutoff. Structures were converged on r²SCAN+rVV10's own forces, to 0.03 eV/Å unless a doubt says otherwise, by our optimiser, in which a learned potential only chooses the next point. Each energy is then a single point with a search for lower electronic states, magnetic ones included. The values in HSE06-D3(BJ), rev-vdW-DF2, RPBE and ωB97M-V are such single points on r²SCAN+rVV10's structures, and not those methods' own minima or saddles. RPBE has no dispersion term, so can put a state that dispersion binds, as it does a large adsorbed molecule, far too high.", "search": "Paths were searched with the potential PET-MAD (PET-MAD-S 1.6, learned from r²SCAN without spin), with D3(BJ) added. From 2 choices of reacting atoms it relaxed 278 poses with the bonds half made, tried to climb from 35 of them to saddles, and drove the bonds from 20 other starts, and found 43 paths, repeats included. 3 of the lowest paths were then tried in DFT. The record gives one that runs downhill from the gas if there is one, and otherwise the lowest, preferring those without side reactions. Each saddle has a negative curvature in DFT, and was followed down on both sides. A lower path, or another reaction altogether, may exist. Any barrier between the gas and the path's start wasn't searched for in DFT. Where a path's products lie above its saddle, it was ranked mostly by their energy in the potential. The potential also searched for deeper bound states, from about 30 starts in which the ligand had already passed. By the potential, none was deep enough for its rise to the products to exceed the path's largest.", "clusters": "A value “on a cluster” is the slab's in ωB97M-V, plus the named method's less ωB97M-V's on CH5FO5Si, which is cut from each structure around the reacting atoms, with H on its 3 cut bonds. A gas is its own cluster. Those runs are the DFT code's, all-electron and scalar-relativistic, with the functionals in x2c-TZVPPall with added diffuse functions, and with no counterpoise correction. CCSD(T) is on restricted Hartree–Fock orbitals, with a frozen core and frozen natural orbitals, in x2c-TZVPPall, and MP2 adds the step to x2c-QZVPPall with diffuse functions, without extrapolating. Whatever the cluster leaves out, such as most of a molecule's binding by dispersion, stays the hybrid's. As a test of the cut, the change from r²SCAN+rVV10 to ωB97M-V in the barrier differs by 0.02 eV between cluster and slab, or 3% of that value.", "zero_point_terms": "They are harmonic, from the vibrations of 10 atoms at and around the reacting bonds, with all the others held.", "warnings": "The optimiser's points go through the program's interface for dynamics, which can warn of a trajectory's energy whenever the search jumps to an unrelated structure. A real change of electronic state at a given structure shows against its single point, and is then listed as a doubt."}, "known_errors": ["This sort missed our check against the temperatures at which chlorosilanes begin to exchange Cl for F on fluoride powders, which tests only an order. Over 14 cases, the path's highest point over the free reagent in r²SCAN+rVV10 put 16 of 22 like pairs (73%) in the measured order, where the mark was 75% and chance gives 50%. No other reagent or sort of surface was tested. Si(CH₃)₄, which doesn't react, lay above SiCl₄ on 5 of the 5 fluorides that have both values, where the mark was 5 of 6. No single step's measured barrier was found.", "A search with twice the effort and another seed led DFT to a highest saddle or a product over 0.1 eV lower in 8 of 28 repeated cases (by up to 1.19 eV), and to another sort of outcome in 3. On bare oxides alone, it found a lower one in 4 of 7. A finer k-mesh changed 14 cases' energies by 0.003 eV on average (0.4% of their mean size), and by at most 0.01.", "Molecules and crystals passed our check of the changes between like cases, against measured or tabulated enthalpies, which include the vibrations that these energies lack. r²SCAN+rVV10's mean errors, with their shares of the enthalpies' mean size, were 0.17 eV (5%) for 19 sublimations of halides, 0.10 eV (9%) for 13 gaseous dimers and adducts, 0.31 eV (33%) for 9 gas reactions that each exchange two to four F for Cl (half of it from InF₃ alone) and 0.33 eV (35%) for 4 reactions that form gaseous acetylacetonates. In the first two groups its values mostly lie above the enthalpies. On r²SCAN+rVV10's structures the four shares were 4, 8, 50 and 52% in HSE06-D3(BJ); 11, 10, 39 and 46% in rev-vdW-DF2; 43, 42, 41 and 53% in RPBE; 4, 5, 35 and 24% in ωB97M-V.", "Energies are electronic ones, extrapolated to no smearing, with no zero-point, thermal or entropy terms and no spin–orbit coupling. They hold for this slab and coverage, and the slab's size wasn't varied for this case."], "reacting_bonds": {"site_and_mechanism": "H goes to a terminal F of the same Si atom", "bonds_to_form": ["O108–Si82", "H105–F102"], "bonds_to_break": ["H105–O106"], "bonds_free_to_break_or_stay": ["F102–Si82"]}, "outcome": "One saddle was found on the path. The step's largest rise is from the adsorbed complex to the products apart.", "values": [{"quantity": "barrier", "definition": "The energy of the saddle less that of the adsorbed complex. The path itself starts 0.35 eV above the latter, and no barrier between those two was calculated.", "eV": {"r²SCAN+rVV10": 0.84, "CCSD(T) on a cluster": 1.0, "HSE06-D3(BJ)": 0.87, "rev-vdW-DF2": 0.79, "RPBE": 0.96, "ωB97M-V": 0.9}, "agreement": "The slab's 4 methods with dispersion span 0.11 eV, or 13% of r²SCAN+rVV10's value.", "zero_point_term_to_add_eV": {"r²SCAN+rVV10": -0.05}}, {"quantity": "saddle's energy from the gas", "definition": "The energy of the saddle less that of the reactants apart. It's negative where the saddle lies below the gas's level.", "eV": {"r²SCAN+rVV10": 0.39, "CCSD(T) on a cluster": 0.58, "HSE06-D3(BJ)": 0.47, "rev-vdW-DF2": 0.44, "RPBE": 1.02, "ωB97M-V": 0.46}, "agreement": "The slab's 4 methods with dispersion agree on the sign, and span 0.08 eV, or 21% of r²SCAN+rVV10's value. RPBE, without dispersion, has the same sign as r²SCAN+rVV10.", "zero_point_term_to_add_eV": {"r²SCAN+rVV10": -0.02}}, {"quantity": "reverse barrier", "definition": "The energy of the saddle less that of the path's end.", "eV": {"r²SCAN+rVV10": 0.33, "CCSD(T) on a cluster": 0.49, "HSE06-D3(BJ)": 0.37, "rev-vdW-DF2": 0.31, "RPBE": 0.41, "ωB97M-V": 0.4}, "agreement": "The slab's 4 methods with dispersion span 0.09 eV, or 27% of r²SCAN+rVV10's value.", "zero_point_term_to_add_eV": {"r²SCAN+rVV10": -0.02}}, {"quantity": "largest rise", "definition": "Each method's own largest rise from one state to a later one, between the reactants and the products, among the states that it calculated. In r²SCAN+rVV10 it's from the adsorbed complex to the products apart.", "eV": {"r²SCAN+rVV10": 1.02, "CCSD(T) on a cluster": 1.0, "HSE06-D3(BJ)": 0.91, "rev-vdW-DF2": 0.9, "RPBE": 1.02, "ωB97M-V": 0.95}, "agreement": "The slab's 4 methods with dispersion span 0.12 eV, or 12% of r²SCAN+rVV10's value.", "zero_point_term_to_add_eV": {"r²SCAN+rVV10": -0.12}}, {"quantity": "adsorption energy", "definition": "The energy of the adsorbed complex less that of the reactants apart. It's negative where the gas binds, before it reacts. Only places near the reacting sites were searched.", "eV": {"r²SCAN+rVV10": -0.45, "CCSD(T) on a cluster": -0.42, "HSE06-D3(BJ)": -0.4, "rev-vdW-DF2": -0.35, "RPBE": 0.05, "ωB97M-V": -0.44}, "agreement": "The slab's 4 methods with dispersion agree on the sign, and span 0.10 eV, or 22% of r²SCAN+rVV10's value. RPBE, without dispersion, has the opposite sign to r²SCAN+rVV10.", "zero_point_term_to_add_eV": {"r²SCAN+rVV10": 0.04}}, {"quantity": "reaction energy", "definition": "The energy of the products apart less that of the reactants apart. It's negative where the step releases energy. The surface after was relaxed from this path's end, and may not be in its lowest form.", "eV": {"r²SCAN+rVV10": 0.57, "CCSD(T) on a cluster": 0.5, "HSE06-D3(BJ)": 0.51, "rev-vdW-DF2": 0.55, "RPBE": 0.7, "ωB97M-V": 0.51}, "agreement": "The slab's 4 methods with dispersion agree on the sign, and span 0.06 eV, or 11% of r²SCAN+rVV10's value. RPBE, without dispersion, has the same sign as r²SCAN+rVV10.", "zero_point_term_to_add_eV": {"r²SCAN+rVV10": -0.08}}, {"quantity": "reaction energy before anything leaves", "definition": "The energy of the path's end less that of the reactants apart.", "eV": {"r²SCAN+rVV10": 0.06, "CCSD(T) on a cluster": 0.09, "HSE06-D3(BJ)": 0.1, "rev-vdW-DF2": 0.13, "RPBE": 0.61, "ωB97M-V": 0.07}, "agreement": "The slab's 4 methods with dispersion agree on the sign, and span 0.07 eV. RPBE, without dispersion, has the same sign as r²SCAN+rVV10.", "zero_point_term_to_add_eV": {"r²SCAN+rVV10": 0.01}}, {"quantity": "desorption energy of what leaves", "definition": "The energy of the products apart less that of the path's end. It includes the surface's relaxation afterwards, and no barrier to it was searched for.", "eV": {"r²SCAN+rVV10": 0.51, "CCSD(T) on a cluster": 0.41, "HSE06-D3(BJ)": 0.41, "rev-vdW-DF2": 0.41, "RPBE": 0.1, "ωB97M-V": 0.44}, "agreement": "The slab's 4 methods with dispersion agree on the sign, and span 0.10 eV, or 20% of r²SCAN+rVV10's value. RPBE, without dispersion, has the same sign as r²SCAN+rVV10.", "zero_point_term_to_add_eV": {"r²SCAN+rVV10": -0.09}}], "rate_constants": {"about": "log₁₀ of rates in s⁻¹ over one saddle at one site, by harmonic transition-state theory. Each takes its method's energies, and r²SCAN+rVV10's quantum vibrations of the atoms that the zero-point terms cover, with those under 50 cm⁻¹ raised to that. The spread is that of the methods with dispersion. It isn't the whole error, since tunnelling, other paths, anharmonic motion and the other atoms' entropy are left out. None is given where a barrier is too low for the theory, or from a molecule that the method binds by under 3kT. They haven't been checked against measurements, and aren't rates of growth or etching.", "tables": [{"of": "From the gas over the saddle. It's for a free site and an ideal gas at 1 Torr, and holds while adsorbed molecules mostly desorb again. None is given where they would mostly fill the site. The products lie above this saddle, so the whole step can be far slower.", "rates": [{"celsius": 150, "log10_per_second": {"r²SCAN+rVV10": -3.9, "CCSD(T) on a cluster": -6.2, "HSE06-D3(BJ)": -5.0, "rev-vdW-DF2": -4.6, "RPBE": -11.4, "ωB97M-V": -4.9}, "spread_in_decades": 2.3}, {"celsius": 250, "log10_per_second": {"r²SCAN+rVV10": -3.1, "CCSD(T) on a cluster": -4.9, "HSE06-D3(BJ)": -3.9, "rev-vdW-DF2": -3.6, "RPBE": -9.1, "ωB97M-V": -3.8}, "spread_in_decades": 1.8}, {"celsius": 350, "log10_per_second": {"r²SCAN+rVV10": -2.4, "CCSD(T) on a cluster": -4.0, "HSE06-D3(BJ)": -3.2, "rev-vdW-DF2": -2.9, "RPBE": -7.5, "ωB97M-V": -3.1}, "spread_in_decades": 1.6}]}, {"of": "From the adsorbed complex over the saddle. The molecule can desorb instead, so this doesn't rank gases by how readily they react. The products lie above this saddle, so the whole step can be far slower.", "rates": [{"celsius": 150, "log10_per_second": {"r²SCAN+rVV10": 2.0, "CCSD(T) on a cluster": 0.1, "HSE06-D3(BJ)": 1.6, "rev-vdW-DF2": 2.6, "RPBE": null, "ωB97M-V": 1.3}, "spread_in_decades": 2.5}, {"celsius": 250, "log10_per_second": {"r²SCAN+rVV10": 3.7, "CCSD(T) on a cluster": 2.2, "HSE06-D3(BJ)": 3.4, "rev-vdW-DF2": 4.2, "RPBE": null, "ωB97M-V": 3.1}, "spread_in_decades": 2.0}, {"celsius": 350, "log10_per_second": {"r²SCAN+rVV10": 4.9, "CCSD(T) on a cluster": 3.6, "HSE06-D3(BJ)": 4.6, "rev-vdW-DF2": 5.3, "RPBE": null, "ωB97M-V": 4.4}, "spread_in_decades": 1.7}]}, {"of": "Backwards from the path's end over the saddle. The molecule can desorb instead, so this doesn't rank gases by how readily they react.", "rates": [{"celsius": 150, "log10_per_second": {"r²SCAN+rVV10": 8.1, "CCSD(T) on a cluster": 6.1, "HSE06-D3(BJ)": 7.5, "rev-vdW-DF2": 8.3, "RPBE": null, "ωB97M-V": 7.2}, "spread_in_decades": 2.2}, {"celsius": 250, "log10_per_second": {"r²SCAN+rVV10": 8.7, "CCSD(T) on a cluster": 7.1, "HSE06-D3(BJ)": 8.2, "rev-vdW-DF2": 8.9, "RPBE": null, "ωB97M-V": 8.0}, "spread_in_decades": 1.8}, {"celsius": 350, "log10_per_second": {"r²SCAN+rVV10": 9.1, "CCSD(T) on a cluster": 7.8, "HSE06-D3(BJ)": 8.7, "rev-vdW-DF2": 9.3, "RPBE": null, "ωB97M-V": 8.5}, "spread_in_decades": 1.5}]}]}, "states": {"about": "All of these are r²SCAN+rVV10's, unless a key names another method. An atom's number is its place in the cell, and a bonded neighbour is any atom within about 1.3 times the sum of the covalent radii, which at a saddle can be a mere contact. Energies count from the surface before the step, with any arriving gas far away. An imaginary wavenumber is from DFT's curvature along a direction that the optimiser's model gave, so its size is a lower limit. Stiff vibrations are the harmonic ones above 1300 cm⁻¹, of the atoms around the reacting bonds alone. A slab's gap and edges are those of the whole thin slab at its k-points, surface states and underside included, so they aren't the material's own. Where a molecule has no bound empty level, its LUMO is a state of its box. The dipole is the whole cell's, and is positive where its positive end is on top.", "in_order": [{"state": "the surface before the step", "is": "a minimum", "lengths_Å": {"F102–Si82": 1.57}, "bonded_neighbours_Å": {"Si82": "F102 1.57, O86 1.61, O80 1.61, O58 1.62", "F102": "Si82 1.57"}, "bader_charges_e": {"Si82": 3.37, "F102": -0.86}, "gap_eV": {"r²SCAN+rVV10": 7.07, "HSE06-D3(BJ)": 8.23}, "band_edges_from_the_vacuum_eV": {"r²SCAN+rVV10": {"highest_filled": -9.39, "lowest_empty": -2.32}, "HSE06-D3(BJ)": {"highest_filled": -10.29, "lowest_empty": -2.06}}, "dipole_e_Å": -1.07}, {"state": "the arriving gas", "is": "a molecule of CH₂O₂", "lengths_Å": {"H105–O106": 0.97}, "stiff_vibrations_per_cm": [1302, 1403, 1809, 3031, 3710], "bonded_neighbours_Å": {"H105": "O106 0.97", "O106": "H105 0.97, C107 1.34", "O108": "C107 1.20"}, "bader_charges_e": {"H105": 0.59, "O106": -1.15, "O108": -1.21}, "homo_lumo_gap_eV": {"r²SCAN+rVV10": 6.06, "HSE06-D3(BJ)": 7.47}}, {"state": "the adsorbed complex", "is": "a minimum off the path, the lowest that was found with the gas whole, which may lie at another site", "energy_eV": -0.45, "lengths_Å": {"H105–O106": 0.97, "H105–F102": 2.02, "O108–Si82": 3.07}, "stiff_vibrations_per_cm": [1338, 1411, 1778, 3045, 3650], "bonded_neighbours_Å": {"Si82": "F102 1.58, O86 1.60, O80 1.61, O58 1.62", "F102": "Si82 1.58", "H105": "O106 0.97", "O106": "H105 0.97, C107 1.33", "O108": "C107 1.21"}, "bader_charges_e": {"Si82": 3.37, "F102": -0.86, "H105": 0.62, "O106": -1.16, "O108": -1.23, "sum over the atoms from the gas": 0.01}, "gap_eV": {"r²SCAN+rVV10": 5.57, "HSE06-D3(BJ)": 6.76}, "dipole_e_Å": -0.83}, {"state": "the path's start", "is": "a minimum", "energy_eV": -0.1, "lengths_Å": {"O108–Si82": 2.83, "H105–F102": 1.85, "H105–O106": 0.97, "F102–Si82": 1.59}}, {"state": "the saddle", "is": "a saddle", "energy_eV": 0.39, "lengths_Å": {"O108–Si82": 1.72, "H105–F102": 1.07, "H105–O106": 1.28, "F102–Si82": 2.03}, "angles_deg": {"F102–Si82–O108": 83, "O106–H105–F102": 160, "Si82–F102–H105": 107}, "imaginary_wavenumber_per_cm": 158, "stiff_vibrations_per_cm": [1403, 1414, 1592, 1917, 3112], "bonded_neighbours_Å": {"Si82": "O80 1.62, O86 1.62, O58 1.67, O108 1.72, F102 2.03", "F102": "H105 1.07, Si82 2.03", "H105": "F102 1.07", "O106": "C107 1.23", "O108": "C107 1.30, Si82 1.72"}, "bader_charges_e": {"Si82": 3.37, "F102": -0.79, "H105": 0.7, "O106": -1.19, "O108": -1.4}, "gap_eV": {"r²SCAN+rVV10": 5.86, "HSE06-D3(BJ)": 7.26}, "dipole_e_Å": -0.64}, {"state": "the path's end", "is": "a minimum", "energy_eV": 0.06, "lengths_Å": {"O108–Si82": 1.66, "H105–F102": 0.95, "H105–O106": 1.62, "F102–Si82": 3.48}, "stiff_vibrations_per_cm": [1411, 1753, 3074, 3496], "bonded_neighbours_Å": {"Si82": "O86 1.60, O80 1.61, O58 1.61, O108 1.66", "F102": "H105 0.95", "H105": "F102 0.95", "O106": "C107 1.20", "O108": "C107 1.33, Si82 1.66"}, "bader_charges_e": {"Si82": 3.36, "F102": -0.78, "H105": 0.74, "O106": -1.22, "O108": -1.42}, "gap_eV": {"r²SCAN+rVV10": 6.08, "HSE06-D3(BJ)": 7.52}, "dipole_e_Å": -0.79}, {"state": "the surface after the step", "is": "a minimum", "lengths_Å": {"O108–Si82": 1.65}, "stiff_vibrations_per_cm": [1388, 1790, 3051], "bonded_neighbours_Å": {"Si82": "O86 1.61, O80 1.61, O58 1.62, O108 1.65", "O106": "C107 1.19", "O108": "C107 1.36, Si82 1.65"}, "bader_charges_e": {"Si82": 3.35, "O106": -1.2, "O108": -1.41}, "gap_eV": {"r²SCAN+rVV10": 5.71, "HSE06-D3(BJ)": 6.93}, "band_edges_from_the_vacuum_eV": {"r²SCAN+rVV10": {"highest_filled": -7.82, "lowest_empty": -2.11}, "HSE06-D3(BJ)": {"highest_filled": -8.76, "lowest_empty": -1.83}}, "dipole_e_Å": -0.88}, {"state": "the leaving gas", "is": "a molecule of HF", "lengths_Å": {"H105–F102": 0.92}, "stiff_vibrations_per_cm": [4093], "bonded_neighbours_Å": {"F102": "H105 0.92", "H105": "F102 0.92"}, "bader_charges_e": {"F102": -0.72, "H105": 0.72}, "homo_lumo_gap_eV": {"r²SCAN+rVV10": 9.74, "HSE06-D3(BJ)": 10.74}}]}, "structures": {"about": "Positions in Å of the reacting groups and the atoms that hold them, with the vacuum along +z. The minima and saddles are r²SCAN+rVV10's. The slab is periodic in its plane, so two bonded atoms may be printed a cell apart.", "the path's start": "O58 3.81 1.53 11.92; O80 2.35 3.61 12.43; Si82 3.67 2.80 12.89; O86 4.96 3.75 12.81; F102 3.72 2.47 14.44; H105 3.15 1.19 15.65; O106 2.48 0.54 15.91; C107 1.59 0.49 14.94; O108 1.63 1.13 13.92; H109 0.78 -0.22 15.18", "the saddle": "O58 3.69 1.68 11.67; O80 2.12 3.50 12.41; Si82 3.48 2.78 12.91; O86 4.87 3.60 12.84; F102 3.19 3.97 14.52; H105 2.75 3.36 15.29; O106 2.41 2.33 15.96; C107 2.78 1.39 15.24; O108 3.29 1.51 14.06; H109 2.69 0.36 15.58", "the path's end": "O58 3.64 1.49 11.71; O80 2.19 3.54 12.39; Si82 3.50 2.69 12.76; O86 4.82 3.60 12.82; F102 3.50 5.81 14.32; H105 3.36 5.03 14.84; O106 3.09 3.66 15.68; C107 3.08 2.48 15.43; O108 3.27 1.95 14.23; H109 2.92 1.71 16.18"}, "run_times": ["search for a molecule's low forms with the learned potential OrbMol-v2, 2 runs (2 to 5 atoms): 11 to 16 s each on 8 vCPUs (AMD EPYC).", "search for the step's paths with the learned potential PET-MAD and D3(BJ) (109 atoms): 4,571 s on 16 vCPUs (AMD EPYC).", "r²SCAN+rVV10 relaxation, with the learned potential PET-MAD choosing the steps, 8 runs (104 to 109 atoms): 38 to 108 s each on 16 vCPUs (AMD EPYC, Intel Xeon).", "r²SCAN+rVV10 single point, with a search for lower electronic states, 11 runs (104 to 109 atoms): 52 to 119 s each on 16 vCPUs (AMD EPYC, AMD EPYC 9755, Intel Xeon).", "r²SCAN+rVV10 relaxation of a molecule in the DFT code, with the learned potential PET-MAD choosing the steps, 3 runs (2 to 5 atoms): 15 to 23 s each on 8 vCPUs (AMD EPYC).", "r²SCAN+rVV10 single point of a molecule in the DFT code, with a search for lower electronic states, 5 runs (2 to 5 atoms): 14 to 40 s each on 8 vCPUs (AMD EPYC).", "r²SCAN+rVV10 search for saddles and their ends in the DFT code, with the learned potential PET-MAD choosing the steps (109 atoms): 795 s on 16 vCPUs (AMD EPYC).", "rev-vdW-DF2 single point of a molecule in the DFT code, with a search for lower electronic states, 4 runs (2 to 5 atoms): 14 to 31 s each on 8 vCPUs (AMD EPYC).", "RPBE single point of a molecule in the DFT code, with a search for lower electronic states, 4 runs (2 to 5 atoms): 8 to 21 s each on 8 vCPUs (AMD EPYC).", "HSE06-D3(BJ) single point of a molecule in the DFT code, with a search for lower electronic states, 4 runs (2 to 5 atoms): 13 to 81 s each on 8 vCPUs (AMD EPYC, Intel Xeon).", "ωB97M-V single point of a molecule in the DFT code, with a search for lower electronic states, 4 runs (2 to 5 atoms): 36 to 93 s each on 8 vCPUs (AMD EPYC).", "rev-vdW-DF2 single point, with a search for lower electronic states, 3 runs (104 to 107 atoms): 32 to 64 s each on 16 vCPUs (AMD EPYC, Intel Xeon).", "RPBE single point, with a search for lower electronic states, 3 runs (104 to 107 atoms): 21 to 108 s each on 16 vCPUs (AMD EPYC, Intel Xeon).", "HSE06-D3(BJ) single point, with a search for lower electronic states (104 atoms): 20 s on one H200.", "ωB97M-V single point, with a search for lower electronic states (104 atoms): 26 s on one H200.", "rev-vdW-DF2 single points on 4 structures in the DFT code, with a search for lower electronic states (109 atoms): 534 s on 16 vCPUs (Intel Xeon).", "RPBE single points on 4 structures in the DFT code, with a search for lower electronic states (109 atoms): 224 s on 16 vCPUs (AMD EPYC 9755).", "HSE06-D3(BJ) single points on 4 structures in the DFT code, with a search for lower electronic states (109 atoms): 57 s on one H100.", "ωB97M-V single points on 4 structures in the DFT code, with a search for lower electronic states (109 atoms): 106 s on one H100.", "r²SCAN+rVV10 force constants by finite differences in the DFT code, 5 runs (104 to 109 atoms): 203 to 1,092 s each on 16 vCPUs (AMD EPYC, Intel Xeon).", "r²SCAN+rVV10 force constants by finite differences in the DFT code, 2 runs (2 to 5 atoms): 41 to 152 s each on 8 vCPUs (AMD EPYC).", "search for bound states with the learned potential PET-MAD and D3(BJ) (109 atoms): 303 s on 16 vCPUs (AMD EPYC).", "HSE06-D3(BJ) single point, with a search for lower electronic states, 2 runs (104 to 107 atoms): 127 to 264 s each on 16 vCPUs (AMD EPYC).", "ωB97M-V single point, with a search for lower electronic states, 2 runs (104 to 107 atoms): 360 to 1,050 s each on 16 vCPUs (AMD EPYC, Intel Xeon).", "search for low forms with the learned potential PET-MAD and D3(BJ) (107 atoms): 1,190 s on 16 vCPUs (AMD EPYC).", "r²SCAN+rVV10 relaxation of a molecule in the DFT code, with the learned potential OrbMol-v2 choosing the steps, 2 runs (2 to 5 atoms): 12 to 16 s each on 16 vCPUs (AMD EPYC).", "single points of a molecule or a capped cluster in HSE06-D3(BJ), ωB97M-V, r²SCAN+rVV10, in a triple-zeta basis, in the DFT code, 7 runs (2 to 13 atoms): 3 to 12 s each on 8 vCPUs (AMD EPYC).", "CCSD(T) of a molecule or a capped cluster in a triple-zeta basis, with MP2 in a quadruple-zeta one, in the DFT code, 3 runs (2 to 8 atoms): 3 to 19 s each on 8 vCPUs (AMD EPYC).", "CCSD(T) of a molecule or a capped cluster in a triple-zeta basis, with MP2 in a quadruple-zeta one, in the DFT code, 4 runs (11 to 13 atoms): 31 to 45 s each on 16 vCPUs (AMD EPYC 9755, Intel Xeon 6975P-C)."]}